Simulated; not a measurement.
{"formula": "Ag6MgF8", "space_group": "R-3", "property": "Seebeck coefficient against doping and temperature", "of": {"carriers": "electrons"}, "method": {"name": "Boltzmann equation at a constant relaxation time, on HSE06's bands with spin–orbit coupling, as our own script fitted them to its levels and r²SCAN's", "program": "The DFT code and BoltzTraP2 26.3.1", "known_error": "In our tests on 16 doped crystals with gaps under 1 eV in r²SCAN, it missed 66 measured coefficients by 20 μV/K in the median, and nine in ten by under 70."}, "notes": ["BoltzTraP2 interpolated the bands from 83 k-points that symmetry leaves distinct, and misses further points near the edges by about 2 meV.", "Each mass is that of one parabolic band with as many electrons and the same conductivity or Seebeck coefficient.", "The values without an axis are for grains of all orientations side by side.", "While one sign of carrier conducts, the coefficient depends on how the relaxation time changes with energy, and not on its length. The second set of values has scattering in proportion to the density of states, which in doped crystals missed measurements by more, nearly always falling short, and sometimes had the wrong sign.", "The highest power factor is sought among the dopings of 10¹⁷ to 10²¹ per cm³ that give the coefficient the carriers' own sign, and leave the Fermi level within 0.5 eV of the gap.", "Doping only moves the Fermi level in the static crystal's bands, which is crude at 10²¹ per cm³. Phonon drag and polarons are left out, and whether the crystal can be so doped or so heated isn't calculated.", "The remaining notes are on the crystal's structure and ground state.", "r²SCAN puts Cu's and Ag's filled d levels too high, so such a compound's gap is typically 1 to 2 eV too narrow, and can close."], "caution": "Some of these results are doubtful; see the notes after them.", "structure": {"cell": {"a": 7.069, "c": 14.085}, "sites": [["Ag", "18f", 0.0004, 0.4228, 0.9063], ["Mg", "3a", 0, 0, 0], ["F", "6c", 0, 0, 0.3508], ["F", "18f", 0.0296, 0.7875, 0.9191]], "relaxed_in": "r²SCAN", "starting_structure": "a calculated one from the Alexandria database"}, "values": {"net_doping_per_cm3": [1e+18, 1e+19, 1e+20, 1e+21], "seebeck_coefficient_microvolt_per_K": {"300 K": [-406, -215, -69, null], "600 K": [-496, -300, -125, null], "900 K": [-549, -352, -167, null]}, "seebeck_coefficient_with_scattering_by_density_of_states_microvolt_per_K": {"300 K": [-357, -172, -46, null], "600 K": [-448, -254, -90, null], "900 K": [-501, -305, -126, null]}, "seebeck_coefficient_by_axis_microvolt_per_K": {"a": {"300 K": [-406, -215, -69, null], "600 K": [-496, -300, -125, null], "900 K": [-548, -352, -167, null]}, "c": {"300 K": [-406, -215, -70, null], "600 K": [-496, -301, -126, null], "900 K": [-550, -353, -168, null]}}, "conductivity_over_relaxation_time_1e18_per_ohm_m_s": {"300 K": [0.055, 0.55, 5.3, null], "600 K": [0.054, 0.54, 5.3, null], "900 K": [0.053, 0.53, 5.2, null]}, "conductivity_over_relaxation_time_by_axis_1e18_per_ohm_m_s": {"a": {"300 K": [0.057, 0.57, 5.5, null], "600 K": [0.056, 0.56, 5.5, null], "900 K": [0.055, 0.55, 5.4, null]}, "c": {"300 K": [0.051, 0.51, 5.0, null], "600 K": [0.05, 0.5, 4.9, null], "900 K": [0.049, 0.49, 4.9, null]}}, "fermi_level_above_the_conduction_band_bottom_eV": {"300 K": [-0.06, 0.01, 0.15, null], "600 K": [-0.17, -0.04, 0.13, null], "900 K": [-0.3, -0.12, 0.11, null]}, "conductivity_mass_in_electron_masses": {"300 K": [0.51, 0.51, 0.53, null], "600 K": [0.52, 0.52, 0.53, null], "900 K": [0.53, 0.53, 0.54, null]}, "seebeck_mass_in_electron_masses": {"300 K": [0.51, 0.51, 0.51, null], "600 K": [0.51, 0.51, 0.51, null], "900 K": [0.51, 0.51, 0.52, null]}, "highest_power_factor_over_relaxation_time_1e10_W_per_m_K2_s": {"300 K": 3.0, "600 K": 8.3, "900 K": 15}, "doping_at_that_power_factor_per_cm3": {"300 K": 3e+19, "600 K": 9e+19, "900 K": 2e+20}, "seebeck_coefficient_at_that_power_factor_microvolt_per_K": {"300 K": -134, "600 K": -133, "900 K": -133}, "gap_of_these_bands_eV": 2.28}, "ground_state": {"method": "r²SCAN", "program": "dft", "energy_above_hull_meV_per_atom": 24, "magnetic_order": "none"}, "notes_on_the_results": {"notes": ["The bands are r²SCAN's, corrected by a fit to HSE06's own levels at 36 k-points. Near the edges the fit misses a point that is left out of it by about 3 meV, on average.", "The bands have a gap of 2.28 eV, against a gap of 0.98 eV in r²SCAN with spin–orbit coupling.", "Within 0.3 eV of their bottom, the conduction bands have minima at Γ (one valley).", "A null Seebeck coefficient at one doping is where the Fermi level would lie over 0.5 eV beyond the gap, which wasn't calculated."]}, "run_times": {"this_property": ["r²SCAN+SOC single point with band energies, 5 runs (15 atoms, 50 k-points): from 10 s (bands at 6 k-points) to 33 s (bands at 68 k-points) on 16 vCPUs (Intel Xeon), summing to 89 s.", "Gaussian-process model of a hybrid's correction to the bands, 3 runs: 1 to 2 s each on 4 vCPUs (AMD EPYC), summing to 4 s.", "HSE06+SOC single point with band energies, 4 runs (15 atoms, 3×3×3 k-mesh, light settings): from 64 s (bands at 6 k-points) to 3.5 min (bands at 9 k-points) on 32 vCPUs, summing to 8.2 min.", "BoltzTraP2, band interpolation and Boltzmann transport (15 atoms, 20 bands, 83 irreducible k-points): 11 s on 4 vCPUs (AMD EPYC).", "BoltzTraP2, band interpolation and search for valleys (15 atoms, 20 bands, 83 irreducible k-points): 3 s on 4 vCPUs (AMD EPYC).", "Together these used 4.8 vCPU-hours."]}}